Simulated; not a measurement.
{"material": "amorphous Si₂₉Ge₁₁Te₆₀", "family": "selector and phase-change alloys", "design": {"base": "Te", "second": "Ge", "second_percent": 11, "third": "Si", "third_percent": 29, "fourth": null, "fourth_percent": 0}, "nominal_atomic_percent": {"Ge": 11.0, "Si": 29.0, "Te": 60.0}, "method": "One cell of this glass, which learned potentials quenched from the melt and DFT then relaxed. One cell's values scatter about the glass's. The melts were cooled under a load, which was chosen to bring six trial glasses near their measured densities. So fast a quench leaves more disorder than a real glass has, and the composition may really crystallise or unmix. VASP then calculated the cells in r²SCAN+rVV10 at one k-point, without spin. A cell counts as relaxed if no force is over 0.15 eV/Å. A learned potential proposes how the ions follow a strain or a field, and directions in which it slides are pinned. That can leave one cell's modulus a fifth too high. The moduli are Voigt's averages, an upper bound. Neighbours are counted within 0.4 Å of the sum of their covalent radii but not across four-membered rings, and their means are over the atoms. The mean bond length averages each kind of bond's median. The formation energy is from the elements' crystals and molecules, whose runs had their own cutoff and k-meshes, with no correction. The electrons' responses are plain r²SCAN's. The spectrum is of independent electrons on a finer mesh, with the empty bands raised by HSE06's shift. Tauc's line is fitted where α is 100,000 to 400,000 per cm. The index is at 1550 nm, from that spectrum alone. The index leaves out the defects' absorption, below the Tauc gap or under 0.25 eV in r²SCAN. A nearly gapless cell's index can be a fifth from the others'.", "check_against_measurements": {"summary": "Against measurements on chalcogenide films and glasses, this method's mean error, and its root-mean-square error in a change, were: density 3% low and 4% (32 cases, and 1 with no value); Young's modulus 14% low and 20% (32 cases); index 7% high and 11% (18 cases); dielectric constant κ 4% high and 24% (8 cases, and 2 with no value); Tauc gap 22% low and 29% (27 cases). Over amorphous materials of all sorts, they were 1% high and 2% for 50 bond lengths, and 1% high and 13% for 53 coordination numbers. Between like materials the Tauc gap did no better than predicting no change. There were too few cases to judge dielectric constant κ. No formation energy or thermal conductivity was compared.", "properties": {"density": {"bar": "met", "least_change_taken_as_resolved": "10%"}, "Young's modulus": {"bar": "missed, with an error in a change of 20%, against a bar of 13% and 44% for predicting no change", "least_change_taken_as_resolved": "22%"}, "refractive index": {"bar": "missed, with an error in a change of 11%, against a bar of 3.5% and 22% for predicting no change", "least_change_taken_as_resolved": "13%"}, "mean bond length": {"bar": "missed, with an error in a change of 2.7% among films, against a bar of 2% and 22% for predicting no change", "least_change_taken_as_resolved": "4%"}, "mean coordination number": {"bar": "missed, with an error in a change of 13% (15% among films), against a bar of 10% and 69% for predicting no change", "least_change_taken_as_resolved": "17%"}}, "failed": {"Tauc gap, between like materials": "an error in a change of 29%, against a bar of 9% and 24% for predicting no change"}}, "atoms_in_the_cell": {"Ge": 11, "Si": 29, "Te": 60}, "density_g_per_cm3": 4.489, "youngs_modulus_gpa": 20.925, "mean_coordination": 2.78, "mean_bond_length_angstrom": 2.562, "formation_energy_ev_per_atom": 0.047, "refractive_index": 3.347, "tauc_gap_ev": 0.781, "bulk_modulus_gpa": 16.039, "shear_modulus_gpa": 8.158, "hse06_gap_between_levels_at_gamma_ev": 0.455, "failures": ["It gave no response to a field. Its gap in r²SCAN is under 0.25 eV, which is too narrow for a finite field."], "structure_from_the_learned_potential": {"cubic_cell_side_angstrom": 15.021, "positions_angstrom": {"Ge": [[14.137, 2.003, 5.94], [13.825, 3.417, 11.175], [7.48, 9.681, 8.213], [5.98, 10.844, 3.642], [6.588, 0.188, 3.584], [0.242, 12.88, 7.566], [6.603, 3.146, 8.108], [7.683, 2.208, 12.113], [2.716, 12.874, 6.792], [4.185, 7.06, 4.408], [6.888, 6.406, 1.568]], "Si": [[9.071, 1.503, 5.207], [3.826, 13.524, 8.818], [2.02, 4.265, 4.803], [13.195, 9.006, 6.433], [3.132, 5.234, 0.731], [10.273, 14.592, 13.388], [0.76, 13.983, 11.062], [0.322, 13.331, 0.389], [12.527, 5.928, 14.074], [1.203, 1.156, 2.226], [11.529, 10.031, 7.808], [0.767, 3.349, 3.037], [4.913, 7.126, 8.201], [13.248, 11.178, 10.659], [10.215, 3.354, 6.049], [9.533, 10.149, 1.961], [8.502, 11.908, 0.709], [12.523, 6.94, 9.648], [11.73, 6.699, 1.159], [4.272, 3.471, 1.709], [12.114, 8.594, 4.38], [6.084, 0.006, 10.431], [1.268, 14.367, 3.754], [3.901, 10.787, 6.361], [11.063, 4.899, 4.39], [5.821, 5.249, 13.474], [10.972, 8.694, 9.676], [14.315, 7.288, 11.121], [13.891, 12.947, 12.061]], "Te": [[4.52, 3.894, 4.231], [13.322, 3.228, 3.761], [1.564, 6.7, 4.941], [10.475, 14.462, 5.501], [0.738, 12.186, 2.574], [10.247, 4.788, 1.97], [9.439, 10.47, 6.539], [7.15, 7.286, 14.067], [9.82, 2.08, 13.58], [0.684, 4.918, 1.073], [5.887, 0.465, 12.901], [7.969, 11.103, 13.399], [12.4, 15.007, 12.043], [3.525, 9.921, 3.991], [1.341, 3.005, 6.895], [2.011, 0.465, 12.596], [10.455, 8.669, 0.136], [6.063, 12.634, 9.645], [6.24, 11.846, 6.027], [6.685, 7.714, 6.553], [14.248, 14.412, 5.291], [3.489, 14.472, 4.871], [13.802, 11.724, 14.266], [3.318, 5.308, 13.266], [6.478, 3.662, 0.414], [4.245, 4.76, 7.627], [8.639, 7.934, 9.948], [10.233, 7.132, 5.261], [13.298, 3.575, 13.814], [4.236, 7.32, 1.621], [0.115, 10.428, 5.858], [14.319, 0.586, 0.68], [3.476, 1.174, 1.054], [11.488, 10.877, 3.402], [0.687, 5.302, 10.56], [14.996, 0.319, 9.159], [12.298, 12.3, 8.599], [4.096, 0.984, 9.183], [5.235, 7.349, 10.64], [10.15, 13.808, 0.783], [7.721, 8.913, 3.251], [3.17, 9.028, 8.021], [8.484, 1.996, 2.848], [8.515, 13.267, 3.957], [13.73, 6.689, 7.425], [2.561, 13.356, 14.231], [10.404, 6.074, 12.643], [13.596, 7.334, 2.752], [8.723, 4.741, 7.471], [6.688, 4.563, 11.205], [12.091, 2.386, 7.538], [11.447, 4.729, 10.416], [11.386, 9.992, 11.783], [6.887, 0.958, 6.338], [6.124, 12.443, 1.569], [8.317, 1.056, 9.82], [8.989, 13.135, 11.776], [2.252, 12.119, 10.25], [14.251, 7.7, 13.605], [0.09, 9.505, 10.113]]}}, "structure_relaxed_by_dft": {"cubic_cell_side_angstrom": 15.079, "positions_angstrom": {"Ge": [[14.277, 2.063, 6.125], [13.98, 3.418, 11.215], [7.505, 9.589, 8.371], [6.083, 10.993, 3.635], [6.729, 14.848, 3.546], [0.142, 12.921, 7.226], [6.721, 3.058, 8.182], [7.614, 2.233, 12.278], [2.676, 12.899, 6.862], [4.257, 7.248, 4.338], [6.887, 6.449, 1.636]], "Si": [[8.956, 1.476, 5.185], [3.738, 13.6, 8.903], [2.049, 4.445, 4.766], [13.239, 8.968, 6.434], [3.123, 5.357, 0.76], [10.303, 14.597, 13.353], [0.751, 14.037, 11.142], [0.239, 13.488, 0.384], [12.587, 5.872, 14.115], [1.122, 1.264, 2.312], [11.576, 9.963, 7.813], [0.69, 3.469, 3.101], [4.771, 7.25, 8.275], [13.406, 11.166, 10.685], [10.216, 3.271, 5.997], [9.599, 10.104, 1.952], [8.647, 11.908, 0.661], [12.678, 6.941, 9.679], [11.75, 6.636, 1.148], [4.247, 3.602, 1.757], [12.196, 8.531, 4.36], [6.025, 0.035, 10.44], [1.219, 14.487, 3.772], [3.954, 10.9, 6.353], [11.139, 4.815, 4.375], [5.819, 5.336, 13.593], [11.089, 8.648, 9.705], [14.43, 7.328, 11.168], [13.929, 12.994, 12.06]], "Te": [[4.562, 4.059, 4.247], [13.282, 3.143, 3.824], [1.613, 6.904, 4.796], [10.401, 14.531, 5.742], [0.991, 12.317, 2.464], [10.236, 4.749, 1.985], [9.444, 10.198, 6.546], [7.288, 7.289, 14.175], [9.855, 2.019, 13.615], [0.67, 4.911, 1.027], [5.812, 0.391, 12.925], [8.003, 11.066, 13.442], [12.403, 15.034, 12.012], [3.595, 10.06, 3.972], [1.55, 3.442, 7.017], [1.684, 0.758, 12.625], [10.55, 8.657, 0.117], [6.081, 12.756, 9.492], [6.286, 11.989, 6.042], [6.632, 7.654, 6.658], [14.174, 14.439, 5.215], [3.323, 14.697, 5.079], [13.881, 11.804, 14.293], [3.305, 5.365, 13.352], [6.464, 3.703, 0.459], [4.087, 4.809, 7.845], [8.749, 7.878, 10.04], [10.375, 7.089, 5.376], [13.366, 3.514, 13.835], [4.255, 7.482, 1.534], [0.054, 10.502, 5.921], [14.229, 0.618, 0.857], [3.395, 1.32, 1.122], [11.567, 10.815, 3.409], [0.737, 5.31, 10.595], [15.067, 0.014, 8.995], [12.436, 12.231, 8.546], [4.025, 1.012, 9.212], [5.34, 7.46, 10.677], [10.382, 13.705, 0.654], [7.704, 8.933, 3.208], [3.185, 9.25, 8.102], [8.479, 1.714, 2.74], [8.79, 13.111, 4.012], [13.984, 6.755, 7.496], [2.418, 13.736, 14.244], [10.473, 5.973, 12.683], [13.649, 7.22, 2.748], [8.745, 4.67, 7.437], [6.669, 4.592, 11.341], [12.016, 2.276, 7.519], [11.594, 4.722, 10.409], [11.5, 10.022, 11.771], [6.75, 1.071, 6.346], [6.299, 12.664, 1.54], [8.231, 1.215, 9.881], [8.99, 13.105, 11.805], [2.485, 12.298, 10.661], [14.297, 7.672, 13.66], [0.273, 9.56, 10.295]]}}, "run_times": ["melt and quench on a learned NEP in LAMMPS, and an anneal on PET-MAD-S 1.6, 6 runs (100 atoms): 627 to 653 s each on 4 vCPUs (Intel Xeon).", "r²SCAN+rVV10 relaxation in VASP, 6 runs (100 atoms): 670 to 1,187 s each on 16 vCPUs (AMD EPYC, Intel Xeon).", "r²SCAN response to a field in VASP, 3 runs (100 atoms): 1,492 to 1,726 s each on 16 vCPUs (AMD EPYC, Intel Xeon).", "r²SCAN+rVV10 force constants in VASP, 3 runs (100 atoms): 632 to 1,217 s each on 16 vCPUs (AMD EPYC, Intel Xeon).", "r²SCAN+rVV10 elastic constants in VASP, 6 runs (100 atoms): 996 to 1,799 s each on 16 vCPUs (AMD EPYC, Intel Xeon).", "HSE06 levels in VASP, 4 runs (100 atoms): 139 to 222 s each on 16 vCPUs (AMD EPYC, Intel Xeon).", "r²SCAN optical spectrum in VASP, 4 runs (100 atoms): 601 to 748 s each on 16 vCPUs (AMD EPYC, Intel Xeon).", "r²SCAN response to a field in VASP, with no result: 171 s on 16 vCPUs (AMD EPYC)."]}